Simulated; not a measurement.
{"step": "SiCl3* → SiCl2* + Cl*", "face": "Mo(111)", "about": "Part of a network of reactions for the thermal atomic layer deposition of Mo on itself. The slab was cut from the crystal at rev-vdW-DF2's lattice (a = 3.149 Å), and is 9.7 Å thick, with its lowest 50% of atoms held. In rev-vdW-DF2 its surface energy is 8% above that of the lowest face that was tried, (110). In rev-vdW-DF2's tests of this slab with Cl, CO and an adatom, a finer k-mesh than the energies' moved an energy of adsorption by up to 0.03 eV (1.5%), a wider cell (where the site was the same) by 0.010 eV (0.6%), and more held layers by 0.06 eV (3.7%), where the percentages are of those energies' mean size.", "method": "Plane-wave PAW DFT in our DFT code. rev-vdW-DF2 made the structures and vibrations, from starts that learned potentials proposed, and r²SCAN+rVV10, optB88-vdW and RPBE are single points on those structures. optB88-vdW is close kin to rev-vdW-DF2, so their agreement shows little, and RPBE has no dispersion, so it binds large fragments too weakly. A star marks what is adsorbed. Each fragment is alone in its cell on a clean face, where a film that grows is crowded and rough. Energies are electronic, with no zero-point energy unless they say so. The slab is Mo84, with its lowest 42 atoms held, in a cell of 1.20 nm² by 25 Å, with a dipole correction. Its k-mesh is 2×2 shifted for structures and 3×3 shifted for energies, which are extrapolated from a Gaussian smearing of 0.2 eV. Each energy had a search for lower electronic states. rev-vdW-DF2's also tested for a magnet, and the other methods have spin only where it found one. Wavenumbers are with the slab held still, so by the reduced mass the stretch of a bond to one of its atoms is too low, by up to about half where that atom is much the lighter. Reactants and products are each at their lowest found, and apart, from runs that aren't among those timed here. Atoms count as bonded within 1.22 times the sum of their covalent radii plus 0.1 Å, and hollows of different stacking aren't told apart.", "search": "The learned potential PET-MAD began 18 scans and 40 guesses with the bonds half made, and refined the lowest, which it also tried at 24 other places. Another learned potential climbed from 32 copies of the lowest tops. DFT tried 2 of the lowest paths, and a lower one may exist. Moves between sites and conformers are taken to be faster than the step. One calculator jumped between all these structures, which is the likely cause of any warning on its trajectory's energy.", "known_errors": ["Against 15 barriers of small molecules on Ru, Rh, Ir and NiAl, derived from measurements (three are those of functionals that match molecular beams, one of them RPBE), the mean absolute error was 0.41 eV (46% of the mean size) in rev-vdW-DF2, 0.50 (55%) in r²SCAN+rVV10, 0.35 (39%) in optB88-vdW and 0.16 (18%) in RPBE. On average rev-vdW-DF2 put the 7 from the gas 0.56 eV (77%) too low, the 5 splittings on the surface 0.29 eV (31%) too low and the 3 recombinations 0.28 eV (22%) too high. In rev-vdW-DF2, 29 differences between them of over 0.2 eV (0.87 on average) were 58% off, and 86% had the right sign. So rev-vdW-DF2 missed our pass mark (0.2 eV and 25%, with differences under 50% off and 85% right in sign). RPBE met it. Trends between faces are barely tested. No measured case had a halogen, a precursor or a large ligand, or was on Mo or a silicide.", "A random 162 steps were searched again on PET-MAD alone, about three times as hard and from another seed. In rev-vdW-DF2 its top was over 0.1 eV lower (about 14% of a typical barrier) in 24, and that much higher in 11. Only 10 of the lower ones were converged saddles that lead to the products, and those were at most 0.5 eV lower.", "As a test of the program alone, VASP made r²SCAN+rVV10 single points on the same structures for 1099 steps of smaller fragments without spin. Its barriers differed from our DFT code's by a mean 0.004 eV (0.6% of their mean size), and by at most 0.03."], "outcome": "The top is a saddle that was converged on DFT's forces, with a negative curvature along its mode. DFT relaxations from its two sides gave the structures before and after it. Those could stop at 0.05 eV/Å, so either may be a shelf and no true minimum.", "top_above_the_reactants_eV": {"rev-vdW-DF2": 0.24, "r²SCAN+rVV10": 0.3, "optB88-vdW": 0.22, "RPBE": 0.2, "range": "0.10 eV, 42% of their mean size (0.08 eV without RPBE)"}, "reaction_energy_eV": {"rev-vdW-DF2": -0.72, "r²SCAN+rVV10": -0.73, "optB88-vdW": -0.73, "RPBE": -0.62, "range": "0.11 eV, 16% of their mean size (0.01 eV without RPBE)", "signs": "agree"}, "rates": {"about": "By transition-state theory, at kT/h over the highest in free energy of the top and the two sides, with no tunnelling, diffusion or count of equivalent paths. Where two fragments meet, a constant is per site, and is to be multiplied by both coverages. The adsorbate's atoms vibrate harmonically on a rigid slab, with imaginary modes and those under 50 cm⁻¹ raised to that, which understates the entropy of what is loosely bound.", "°C": [200, 300, 400], "forward": {"rev-vdW-DF2_zero_point_change_to_the_top_eV": -0.02, "rev-vdW-DF2_prefactor_over_the_top_at_300_°C_per_s": "9.1e+12", "log10_rate_constant_per_s": {"rev-vdW-DF2": [10.6, 11.0, 11.3], "r²SCAN+rVV10": [9.9, 10.4, 10.8], "optB88-vdW": [10.8, 11.2, 11.5], "RPBE": [10.9, 11.3, 11.6], "range": [1.0, 0.9, 0.8], "range_without_RPBE": [0.9, 0.8, 0.7]}}, "backward": {"rev-vdW-DF2_zero_point_change_to_the_top_eV": 0.0, "rev-vdW-DF2_prefactor_over_the_top_at_300_°C_per_s": "3.1e+12", "log10_rate_constant_per_s": {"rev-vdW-DF2": [2.2, 4.0, 5.3], "r²SCAN+rVV10": [1.5, 3.4, 4.7], "optB88-vdW": [2.4, 4.1, 5.4], "RPBE": [3.7, 5.2, 6.3], "range": [2.2, 1.8, 1.6], "range_without_RPBE": [0.9, 0.7, 0.7]}}}, "in_rev-vdW-DF2": {"apart": {"SiCl3*": "Cl to 1 Mo (×3); Si to 4 Mo", "Cl*": "Cl to 3 Mo", "SiCl2*": "Cl to 1 Mo (×2); Si to 4 Mo"}, "along_the_path": {"before": {"eV_against_the_top_on_the_structures_mesh": -0.23, "parting_Si2–Cl4_Å": 2.21, "bonded": "Cl to 1 Mo (×3); Si to 4 Mo"}, "top": {"eV_against_the_top_on_the_structures_mesh": 0.0, "parting_Si2–Cl4_Å": 3.13, "bonded": "Cl to 1 Mo (×3); Si to 3 Mo"}, "after": {"eV_against_the_top_on_the_structures_mesh": -3.46, "parting_Si2–Cl4_Å": 5.37, "bonded": "Cl to 3 Mo (×2); Si to 7 Mo; Cl to 1 Mo"}}, "at_the_top": {"bonds_to_the_slab_Å": {"Cl1–Mo(s)": [2.65], "Si2–Mo(s)": [2.3, 2.88, 2.94], "Cl3–Mo(s)": [2.67], "Cl4–Mo(s)": [2.33]}, "own_bonds_Å": {"Cl1–Si2": 2.17, "Si2–Cl3": 2.17}, "bader_charge_e": -0.94, "bader_charges_e": {"Cl1": -0.7, "Si2": 1.04, "Cl3": -0.7, "Cl4": -0.57}, "work_function_eV": {"clean": 4.27, "with_it": 4.52}, "d_band_centre_of_the_bonded_atoms_when_clean_eV": -0.12, "largest_move_of_a_slab_atom_Å": 0.2, "wavenumbers_cm-1": "29i 41 44 47 96 113 135 152 227 282 389 460", "structure_Å": "Cl1 0.00 0.00 2.68; Si2 -0.92 -1.58 1.51; Cl3 -0.46 -3.35 2.68; Cl4 -3.85 -1.10 2.52; Mo(s) 0.49 0.51 0.12; Mo(s) -1.36 -1.54 -0.75; Mo(s) -0.40 -4.10 0.11; Mo(s) -3.83 -1.07 0.19"}}, "notes": ["Past the top further bonds part, to give 3 Cl* + Si*, so the path doesn't end at the equation's products, and any backward rate follows only from detailed balance."], "run_times": ["a search for a fragment's poses with the learned potential PET-MAD (88 atoms): 395 s on 16 vCPUs (AMD EPYC).", "a search for a step's saddles with the learned potential PET-MAD (88 atoms): 822 s on 16 vCPUs (AMD EPYC).", "rev-vdW-DF2 search for a saddle and its ends in our DFT code, with the learned potential PET-MAD choosing the steps, 2 runs (88 atoms): 911 to 5,386 s each on 16 vCPUs (AMD EPYC).", "rev-vdW-DF2 relaxation of a slab in our DFT code (84 atoms): 71 s on 16 vCPUs (Intel Xeon).", "rev-vdW-DF2 single point on a slab in our DFT code, with a search for lower electronic states, 3 runs (84 to 88 atoms): 55 to 929 s each on 16 vCPUs (AMD EPYC, Intel Xeon).", "r²SCAN+rVV10 single point on a slab in our DFT code, with a search for lower electronic states, 2 runs (84 to 88 atoms): 183 to 467 s each on 16 vCPUs (AMD EPYC, Intel Xeon).", "optB88-vdW single point on a slab in our DFT code, with a search for lower electronic states, 2 runs (84 to 88 atoms): 81 to 140 s each on 16 vCPUs (Intel Xeon).", "RPBE single point on a slab in our DFT code, with a search for lower electronic states, 2 runs (84 to 88 atoms): 69 to 168 s each on 16 vCPUs (AMD EPYC, Intel Xeon).", "searches for saddles and their ends with a learned potential, and not DFT (88 atoms): 32 s on one shared H100.", "rev-vdW-DF2 force constants of an adsorbate by finite differences in our DFT code (88 atoms): 998 s on 16 vCPUs (AMD EPYC)."]}